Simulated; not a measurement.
{"material": "amorphous In₈₃Sn₁₇ oxide", "nominal_atomic_percent": {"In": 32.11, "O": 61.32, "Sn": 6.58}, "how_its_cells_were_made": "The learned potential PET-MAD-S 1.6 cooled 6 melts of about 100 atoms (starting temperature 3100 to 3400 K) at 71 to 230 K/ps, with its pressure corrected to DFT's, to 45% of their starting temperature, and then to 300 K in a few ps. VASP, in r²SCAN+rVV10 without spin, then relaxed each glass's atoms and volume at 0 K. Springs kept the hot anions from pairing. So fast a quench leaves more disorder than a real glass has, and the composition may really crystallise or unmix.", "remarks": ["Some of these results are doubtful; see the notes after them."], "cell": "Number 4 of 5. One cell's values scatter about the glass's.", "atoms_in_the_cell": {"In": 32, "O": 62, "Sn": 7}, "structure": {"method": "A learned potential's quench, last relaxed in r²SCAN+rVV10 by our DFT code.", "cubic_cell_side_angstrom": 10.926, "positions_angstrom": {"In": [[5.09, 5.97, 7.44], [4.4, 0.71, 3.48], [6.23, 6.45, 10.86], [9.29, 3.1, 2.69], [8.76, 5.19, 7.2], [6.99, 5.57, 4.46], [3.51, 8.0, 4.69], [6.67, 3.35, 9.58], [9.17, 6.76, 2.24], [6.5, 2.78, 5.79], [1.09, 4.75, 1.84], [0.61, 2.44, 10.32], [0.06, 8.32, 6.83], [6.26, 3.74, 1.98], [0.83, 10.52, 9.54], [8.23, 8.11, 5.86], [9.49, 10.19, 0.91], [8.17, 0.99, 8.47], [0.41, 5.44, 4.94], [2.93, 8.19, 8.34], [1.01, 1.62, 3.81], [3.74, 6.52, 2.02], [0.75, 7.39, 10.61], [6.66, 0.59, 1.12], [3.54, 4.06, 4.75], [8.53, 8.28, 9.32], [3.49, 9.44, 1.09], [10.34, 2.26, 6.85], [4.1, 2.46, 8.0], [5.49, 10.52, 6.38], [3.5, 4.66, 10.31], [2.28, 10.92, 6.05]], "O": [[2.17, 5.19, 6.01], [1.41, 7.91, 5.24], [5.21, 7.22, 3.58], [2.68, 5.26, 3.28], [6.96, 9.54, 4.99], [6.26, 1.03, 4.73], [7.47, 1.59, 10.36], [1.11, 1.7, 5.93], [3.97, 1.06, 6.6], [9.15, 8.99, 7.5], [6.89, 10.36, 7.95], [4.07, 7.53, 6.59], [6.45, 7.8, 9.23], [9.84, 1.28, 3.62], [5.6, 4.08, 3.99], [2.26, 3.23, 0.68], [10.36, 1.22, 8.68], [7.51, 4.64, 0.19], [2.16, 6.02, 0.54], [3.03, 2.19, 3.99], [7.66, 9.89, 10.61], [2.55, 8.28, 2.72], [2.27, 1.12, 9.76], [9.85, 6.65, 6.01], [5.02, 1.95, 1.75], [4.87, 10.84, 10.81], [0.32, 4.43, 9.52], [4.34, 9.69, 8.2], [4.92, 5.06, 1.03], [0.28, 3.68, 3.53], [8.01, 10.26, 2.54], [10.32, 8.99, 10.13], [5.6, 5.13, 9.24], [5.35, 10.03, 2.37], [1.37, 10.52, 4.12], [4.76, 4.02, 6.52], [2.18, 8.94, 10.32], [10.21, 6.19, 0.53], [0.11, 6.49, 3.2], [10.74, 4.3, 6.79], [8.65, 3.57, 8.67], [8.11, 4.04, 5.55], [0.0, 0.59, 0.38], [10.28, 3.52, 0.85], [9.82, 9.4, 4.83], [2.5, 3.57, 8.62], [1.46, 9.73, 7.59], [0.87, 7.05, 8.37], [7.96, 7.38, 3.89], [6.97, 6.41, 6.45], [8.85, 6.25, 9.03], [3.97, 10.02, 4.96], [4.63, 7.8, 0.55], [7.41, 7.57, 1.33], [4.61, 2.76, 10.05], [7.55, 2.14, 2.26], [2.84, 0.34, 1.82], [8.17, 4.89, 2.79], [8.63, 1.17, 6.27], [6.32, 2.19, 7.8], [10.47, 8.66, 1.91], [3.22, 6.11, 8.73]], "Sn": [[1.46, 5.1, 7.91], [5.83, 9.68, 9.51], [6.63, 8.62, 2.94], [8.46, 0.08, 4.49], [9.39, 4.74, 10.29], [0.59, 8.74, 3.59], [3.52, 1.59, 0.39]]}}, "density": {"method": "The volume that VASP's r²SCAN+rVV10 gave after the learned potential's quench.", "known_error": "It was 4% from the measured density (root mean square) in 45 oxide glasses and dense films.", "g_per_cm3": 7.0}, "thermal_conductivity": {"method": "Calculated by the harmonic theory of Allen and Feldman, in r²SCAN+rVV10 without spin, by our plane-wave PAW DFT code. That relaxed the cell's atoms again at its volume, to 0.003 eV/Å, and found its force constants by perturbation theory, at 500 eV and Γ. They were interpolated to 4×4×4 wavevectors, with the long-ranged forces of the Born charges. A mode's diffusivity sums its couplings to the others by the heat flux, and we gave that sum's delta function a Gaussian's standard deviation of 1 meV, which is four spacings of the lower half of the modes. The modes have Bose–Einstein statistics, and the structure is frozen at every temperature. Anharmonicity, the long free paths of sound waves, any electrons' heat and a film's interfaces are left out.", "known_error": "It usually reads low, and it failed its check on films. For about 55 bulk oxide glasses at room temperature, it gave a median 0.8 of the measured value, and 0.65 to 1.1 for eight in ten. About a quarter of those were measured as diffusivities, which we multiplied by our own heat capacities. For 19 oxide and nitride films the median was 0.8 too, but that range was 0.5 to 1.6, and it predicted the changes between one laboratory's films no better than assuming none. In–Zn and In–Ga–Zn oxides read 0.45 to 0.75, and no oxide of Hf or Zr could be checked. Other temperatures are nearly unchecked, and the cold values can be much lower still, as Si₃N₄'s was at 100 K.", "at_300_k_w_per_m_k": 0.84, "along_x_y_and_z_at_300_k_w_per_m_k": [0.853, 0.833, 0.835], "by_temperature_w_per_m_k": {"100 K": 0.461, "150 K": 0.613, "200 K": 0.719, "250 K": 0.791, "300 K": 0.84, "400 K": 0.899, "500 K": 0.93, "600 K": 0.949}}, "dielectric_response": {"method": "Perturbation theory in r²SCAN+rVV10 by our DFT code, on a shifted 2×2×2 mesh, with the ions' part from the harmonic modes at Γ. One soft mode can dominate that part in a cell.", "known_error": "These weren't themselves checked against measurements. In 356 oxide cells both constants were a median 2% above those of a method in VASP, whose static constant erred by about 25% against measured oxides. That one was 1.6 to 1.8 times too high for five of nine films with much La or Zr, and only 0.4 to 0.6 of the four highest measured constants, those of Nb₂O₅, SrTa₂O₆, LaLuO₃ and a bismuth borate.", "electronic_dielectric_constant": 4.57, "static_dielectric_constant": 17.8, "mean_born_charges_e": {"In": 3.31, "O": -2.17, "Sn": 4.1}}, "notes_on_the_results": {"remarks": ["3 of the 6 melts showed Bragg peaks at first, and ended amorphous only when cooled again, faster.", "1 of the 6 melts ended with crystallites or stacked layers, and is left out."]}, "run_times": ["r²SCAN+rVV10 relaxation, perturbation theory with a field and Allen–Feldman sums in our DFT code (101 atoms): 698 s on 16 vCPUs (AMD EPYC)."]}